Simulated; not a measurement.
{"formula": "Tl3Cd2F7", "space_group": "I4/mmm", "property": "orbital make-up of the electronic states", "method": {"name": "r²SCAN, with Löwdin's projections of the states", "program": "our DFT code", "known_error": "In our tests on 61 crystals, our DFT code and VASP agreed within 0.05 eV on a centre and 1 point on a share nine times in ten, but another choice of orbitals often changes a share by 10 to 60% of itself, and typically moves a centre by 0.1 eV, or by 0.3 for an early metal's d and 0.7 for a metal's p."}, "notes": ["Our DFT code projects the states on free atoms' orbitals, made orthogonal by Löwdin's method, and our own script averages over energy, so counts and shares are approximate.", "A shell's centre is the mean energy of the middle 80% of its filled states, over all its element's atoms, and its marks are the means around their 10% and 90% points. Its count includes its share of the bonds, so a formally empty shell has one too.", "What a shell has below the lowest energy that is counted, as in the 2s bands of N, O and F, is left out, so its count can be short.", "In our tests against measurement (in arXiv:1505.05245 and arXiv:2007.11150), r²SCAN put the d states of Zn and Cd 1.6 to 3.2 eV too high.", "Energies are from the valence-band top, and states are counted down to −12 eV, or −17 for Tl 6s and Cd 4d. A shell may have gaps between its marks, so its centre is a mean and needn't be a level. Weight in a distant band can pull a mark far out, and the centre too.", "The shares of the highest filled and the lowest empty state are means over any states that are degenerate with them. Those within 0.3 eV can differ, since a flatter band nearby can outweigh that state.", "The rest of the states lies in shells that aren't named, such as most elements' outer s, or in no orbital, as between the atoms. Most metals' empty p shells aren't projected on, so their neighbours' counts and shares take in part of that weight.", "These states are calculated without spin–orbit coupling, which would split Tl 6p.", "The remaining notes are on the crystal's structure and ground state.", "Without spin–orbit coupling, the gap in r²SCAN of a halide of Tl or Pb is typically about 10% too narrow.", "With spin–orbit coupling a gap in r²SCAN is usually too narrow, so it needn't be nearer the real one than the gap without."], "values": {"filled_shells": {"Tl 6s": {"electrons_per_atom": 1.9, "centre_eV": -2.16, "lower_mark_eV": -4.1, "upper_mark_eV": -0.2}, "Tl 6p": {"electrons_per_atom": 0.4, "centre_eV": -2.58, "lower_mark_eV": -4.5, "upper_mark_eV": -1.4}, "Cd 4d": {"electrons_per_atom": 9.9, "centre_eV": -5.37, "lower_mark_eV": -6.2, "upper_mark_eV": -2.6}, "F 2p": {"electrons_per_atom": 5.7, "centre_eV": -2.23, "lower_mark_eV": -4.6, "upper_mark_eV": -0.9}}, "shares_within_0.3_eV_of_the_valence_band_top_percent": {"F 2p": 56, "Tl 6s": 36, "Cd 4d": 7, "Tl 6p": 1, "the rest": 1}, "shares_within_0.3_eV_of_the_conduction_band_bottom_percent": {"Tl 6p": 73, "F 2p": 9, "Tl 6s": 1, "the rest": 15}, "shares_of_the_highest_filled_state_percent": {"F 2p": 59, "Tl 6s": 31, "Cd 4d": 9, "Tl 6p": 1, "the rest": 1}, "shares_of_the_lowest_empty_state_percent": {"Tl 6p": 75, "F 2p": 9, "Tl 6s": 1, "Cd 4d": 1, "the rest": 15}}, "structure": {"cell": {"a": 4.41, "c": 22.391}, "sites": [["Tl", "2a", 0, 0, 0], ["Tl", "4e", 0, 0, 0.1866], ["Cd", "4e", 0, 0, 0.401], ["F", "2b", 0, 0, 0.5], ["F", "4e", 0, 0, 0.3023], ["F", "8g", 0, 0.5, 0.0963]], "relaxed_in": "r²SCAN", "starting_structure": "a calculated one, made by putting other elements into a structure from the Materials Project or the Crystallography Open Database and relaxing it with the learned potential PET-OMat"}, "ground_state": {"method": "r²SCAN", "program": "our DFT code", "energy_above_hull_meV_per_atom": 18, "magnetic_order": "none"}, "run_times": {"this_property": ["Our DFT code, r²SCAN single point with density of states (12 atoms, 6×6×6 k-mesh, 13×13×13 k-mesh for the density of states): 20 s on 16 vCPUs (Intel Xeon)."]}}